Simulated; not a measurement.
{"formula": "TaAu3Zn2", "space_group": "P4/mmm", "property": "plasma frequency and Fermi velocity", "method": {"name": "r²SCAN", "program": "The DFT code and BoltzTraP2 26.3.1", "known_error": "In our tests on 28 metals, its plasma frequencies missed the measured ones by 13% in the median and were mostly too high, most of all in the magnets Fe and FeSn, at 1.7 and 2.6 times the measured."}, "notes": ["BoltzTraP2 interpolated the bands from 207 irreducible k-points. The sums over the Fermi surface are at 300 K, without spin–orbit coupling. The plasma frequency is Drude's, unscreened. All electrons are taken to have one mean free path λ, which isn't calculated. Correlations that make electrons heavier are left out."], "values": {"plasma_frequency_eV": 6.72, "rms_fermi_velocity_1e5_m_per_s": 9.14, "resistivity_times_mean_free_path_1e-16_ohm_m2": 10.2, "lowest_plasma_frequency_eV": 5.18, "highest_plasma_frequency_eV": 7.37, "resistivity_times_mean_free_path_along_best_axis_1e-16_ohm_m2": 8.41, "resistivity_times_mean_free_path_along_worst_axis_1e-16_ohm_m2": 17.8}, "structure": {"cell": {"a": 2.976, "c": 10.98}, "sites": [["Ta", "1a", 0, 0, 0], ["Au", "1d", 0.5, 0.5, 0.5], ["Au", "2h", 0.5, 0.5, 0.1779], ["Zn", "2g", 0, 0, 0.3393]], "relaxed_in": "r²SCAN", "starting_structure": "a calculated one from the Alexandria database"}, "ground_state": {"method": "r²SCAN", "program": "dft", "energy_above_hull_meV_per_atom": 36, "magnetic_order": "none"}, "notes_on_the_results": {"notes": ["The plasma frequency is 7.37 eV in the ab plane and 5.18 along c, with a root mean square of 6.72. On their own k-mesh, these sums have 0.34 states per eV and atom at the Fermi level.", "The resistivity times λ is 8.41 × 10⁻¹⁶ Ω m² in the ab plane and 17.8 along c, with a harmonic mean of 10.2."]}, "run_times": {"this_property": ["r²SCAN single point with band energies, 3 runs (6 atoms, 484 k-points): from 10 s (bands at 84 k-points) to 16 s (bands at 207 k-points) on 4 vCPUs, summing to 41 s.", "BoltzTraP2, band interpolation and Boltzmann transport, 2 runs (6 atoms, 5 bands): 10 s (207 irreducible k-points) and 11 s (84 irreducible k-points) on 4 vCPUs (Intel Xeon).", "Together these used 4.1 vCPU-minutes."]}}